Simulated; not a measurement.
{"formula": "Y2SnTe", "space_group": "P4/mmm", "property": "band gap", "method": {"name": "HSE06, without phonons or spin–orbit coupling, but for the values that name the coupling", "program": "dft", "known_error": "In our tests HSE06 closed several narrow gaps, of up to 0.3 eV, and an optical one of 0.75 eV. A zero can also be false where the real crystal has a lower symmetry."}, "notes": ["The calculation keeps the crystal's symmetry, so it could miss a gap that needs orbitals or charges to order, or atoms to pair."], "structure": {"cell": {"a": 4.374, "c": 6.158}, "sites": [["Y", "1a", 0, 0, 0], ["Y", "1d", 0.5, 0.5, 0.5], ["Sn", "1b", 0, 0, 0.5], ["Te", "1c", 0.5, 0.5, 0]], "relaxed_in": "r²SCAN+rVV10", "starting_structure": "a calculated one, made by putting other elements into a structure from the Materials Project or the Crystallography Open Database and relaxing it with the learned potential PET-OMat"}, "values": {"band_gap_eV": 0.0, "band_gap_with_spin_orbit_eV": 0.0}, "ground_state": {"method": "r²SCAN+rVV10", "program": "dft", "energy_above_hull_meV_per_atom": 19, "band_gap_eV": 0.0, "band_gap_with_spin_orbit_eV": 0.0, "magnetic_order": "none"}, "notes_on_the_results": {"notes": ["When HSE06 is made self-consistent with spin–orbit coupling, there is still no gap.", "The remaining notes are on the crystal's structure and ground state.", "The crystal lies 19 meV per atom above another structure of this formula, one from Alexandria in space group I4_1/amd."]}, "run_times": {"this_property": ["HSE06 single point with band energies (4 atoms, 108 k-points, bands at 3 k-points): 20 s on 16 vCPUs (AMD EPYC).", "r²SCAN+SOC single point with band energies (4 atoms, 216 k-points, with a search for the band edges over many further k-points): 15 s on 16 vCPUs (Intel Xeon).", "HSE06+SOC single point with band energies (4 atoms, 108 k-points, bands at 1 k-point): 72 s on 16 vCPUs (Intel Xeon).", "r²SCAN single point, 2 runs (4 atoms): 6 s (72 k-points) and 14 s (1,792 k-points) on 4 vCPUs (Intel Xeon).", "r²SCAN single point with band energies (4 atoms, 392 k-points, bands at 186 k-points): 13 s on 4 vCPUs (Intel Xeon).", "Together these used 31 vCPU-minutes."]}}